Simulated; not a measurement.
{"material": "amorphous Si₀.₆Lu₀.₄O₁.₈ on 4H-SiC", "family": "amorphous insulators on GaN and silicon carbide", "design": {"channel": "4H-SiC", "host": "Si", "guest": "Lu", "share": 0.4, "nitrogen": 0}, "what": "one cell of amorphous Si₀.₆Lu₀.₄O₁.₈", "formula": "Lu16O72Si24", "method": "Quenched from the melt with the learned potential PET-MAD, which also gave the vibrations, and relaxed with its cell in r²SCAN (our DFT code). The gap with vibrations is from one snapshot, so its difference from the gap at rest is noisy. A gap is at Γ. It passes over one filled level for every 20 anions, and up to as many empty ones that are spread over fewer than ten atoms. The optical permittivity is from r²SCAN in VASP.", "check_against_measurements": {"summary": "Barriers for holes were compared with 18 photoemission values from three groups, mostly of simple oxides on GaN. A change of insulator within one group's values was 0.63 eV off, against 1.03 eV for predicting no change, but among the metal oxides alone it was hardly better than predicting no change. Barriers for electrons failed the same check (1.6 eV off, no better than no change), and oxynitrides, the interface's own dipole and the other properties are unchecked.", "properties": {"barrier for holes": {"bar": "missed, with an error in a change of 0.63 eV, where 0.5 was allowed and predicting no change gives 1.03", "least_change_taken_as_resolved": "0.65 eV"}}, "failed": {"barrier for electrons": "an error in a change of 1.63 eV, against a bar of 0.50 and 1.60 for predicting no change"}}, "caveats": ["The hybrid's gaps of these glasses can miss those of real films by about 2 eV either way. Silica's is 9.9 eV against a measured 8.9 (Afanas'ev and Stesmans, 2000), and MgO's barriers on GaN are 2.3 eV for holes and 0.1 for electrons, against a measured 1.2 and 2.8 (Supardan and colleagues, 2019)."], "caution": "Some of these results are doubtful; see the notes after them.", "quench_ps": 14.1, "partly_crystallised": false, "density_g_cm3": 4.787, "optical_permittivity_zz": 2.66, "gap_ev": {"r2scan": 4.624, "hse06": 5.776, "dielectric_dependent_pbe0": 7.758, "dielectric_dependent_pbe0_with_vibrations": 7.486}, "cations": {"Lu": {"anions_around": 5.938, "median_bond_angstrom": 2.231}, "Si": {"anions_around": 4.0, "median_bond_angstrom": 1.623}}, "largest_force_left_ev_angstrom": 0.051, "structure_from_learned_potential": {"lattice_angstrom": [[11.699, 0.0, 0.0], [0.0, 11.699, 0.0], [0.0, 0.0, 11.699]], "sites_fractional": [["O", 0.0403, 0.754, 0.4304], ["O", 0.9398, 0.9526, 0.0061], ["O", 0.4298, 0.8142, 0.2139], ["O", 0.4849, 0.6587, 0.5034], ["Si", 0.6032, 0.9889, 0.5031], ["Si", 0.3772, 0.929, 0.1435], ["Lu", 0.1468, 0.8626, 0.2976], ["Si", 0.8972, 0.8998, 0.124], ["O", 0.9796, 0.5926, 0.2545], ["O", 0.1815, 0.663, 0.3108], ["O", 0.5675, 0.7104, 0.7112], ["Si", 0.7872, 0.455, 0.7939], ["O", 0.4075, 0.6007, 0.1417], ["O", 0.3142, 0.178, 0.5086], ["O", 0.9842, 0.3656, 0.6227], ["Si", 0.7697, 0.0277, 0.6989], ["Lu", 0.2288, 0.5476, 0.1703], ["O", 0.1297, 0.3555, 0.8015], ["O", 0.8788, 0.7056, 0.5871], ["Lu", 0.4619, 0.4735, 0.0017], ["O", 0.5938, 0.7212, 0.0911], ["Lu", 0.8858, 0.0578, 0.3619], ["O", 0.4864, 0.2583, 0.2844], ["Si", 0.057, 0.6285, 0.3665], ["O", 0.143, 0.6365, 0.8119], ["O", 0.7017, 0.7556, 0.8953], ["Si", 0.0226, 0.2537, 0.5458], ["O", 0.52, 0.3511, 0.8436], ["O", 0.5517, 0.589, 0.9012], ["O", 0.0953, 0.0442, 0.8226], ["O", 0.3261, 0.3791, 0.3855], ["O", 0.7062, 0.06, 0.5696], ["O", 0.7546, 0.895, 0.7238], ["Lu", 0.9411, 0.4036, 0.2882], ["O", 0.3569, 0.4912, 0.8354], ["O", 0.6318, 0.8822, 0.4232], ["O", 0.117, 0.1325, 0.0943], ["O", 0.3665, 0.3258, 0.6767], ["O", 0.7255, 0.1613, 0.3427], ["Si", 0.4969, 0.6945, 0.1828], ["Si", 0.0936, 0.703, 0.9216], ["Si", 0.0019, 0.3505, 0.7621], ["O", 0.7561, 0.3961, 0.6739], ["Si", 0.0905, 0.149, 0.2248], ["O", 0.8012, 0.7906, 0.0918], ["O", 0.2403, 0.9198, 0.1473], ["O", 0.9261, 0.4586, 0.8112], ["O", 0.0377, 0.8266, 0.6551], ["Si", 0.6806, 0.8026, 0.024], ["O", 0.6139, 0.4551, 0.098], ["Si", 0.6312, 0.6581, 0.8213], ["Lu", 0.3529, 0.0883, 0.3597], ["Si", 0.2008, 0.328, 0.3526], ["O", 0.4658, 0.1286, 0.6747], ["O", 0.2124, 0.2048, 0.2851], ["O", 0.5538, 0.6739, 0.3082], ["O", 0.8456, 0.4605, 0.1176], ["Si", 0.9619, 0.8085, 0.5364], ["Lu", 0.2102, 0.8097, 0.7289], ["O", 0.9107, 0.9194, 0.477], ["Si", 0.578, 0.5883, 0.4186], ["Si", 0.5242, 0.9922, 0.9576], ["O", 0.7127, 0.2591, 0.0787], ["Lu", 0.6438, 0.2289, 0.8966], ["O", 0.1405, 0.4187, 0.2673], ["O", 0.5103, 0.2903, 0.5094], ["O", 0.7155, 0.1211, 0.7825], ["Si", 0.4086, 0.2249, 0.5926], ["O", 0.07, 0.0309, 0.2999], ["O", 0.2855, 0.4347, 0.0463], ["O", 0.0833, 0.1647, 0.6316], ["Si", 0.4632, 0.3467, 0.3862], ["Lu", 0.8481, 0.5206, 0.5428], ["O", 0.637, 0.9316, 0.0166], ["O", 0.5114, 0.927, 0.5961], ["Lu", 0.8697, 0.7696, 0.7603], ["O", 0.4899, 0.5095, 0.6631], ["O", 0.8298, 0.9819, 0.2081], ["O", 0.5309, 0.4659, 0.377], ["Si", 0.7319, 0.3975, 0.0642], ["Lu", 0.4613, 0.8257, 0.4138], ["Si", 0.462, 0.6453, 0.6448], ["Lu", 0.9235, 0.6444, 0.0963], ["Lu", 0.7317, 0.2558, 0.4929], ["Lu", 0.1965, 0.4801, 0.896], ["O", 0.3028, 0.9149, 0.3884], ["O", 0.9546, 0.711, 0.9195], ["O", 0.9502, 0.2279, 0.801], ["O", 0.1092, 0.3061, 0.4529], ["Lu", 0.112, 0.9902, 0.9884], ["O", 0.4138, 0.9252, 0.0096], ["O", 0.9976, 0.8138, 0.1733], ["Si", 0.4366, 0.4166, 0.7531], ["O", 0.5189, 0.9743, 0.8218], ["O", 0.9066, 0.0432, 0.6912], ["O", 0.1129, 0.6163, 0.0347], ["O", 0.5398, 0.1223, 0.9998], ["Lu", 0.6087, 0.1495, 0.2047], ["O", 0.8145, 0.3941, 0.415], ["O", 0.7518, 0.5924, 0.7781], ["O", 0.3407, 0.7008, 0.6652], ["O", 0.0117, 0.5303, 0.4505], ["Si", 0.0128, 0.1144, 0.7427], ["O", 0.161, 0.8224, 0.9149], ["O", 0.3192, 0.9482, 0.7167], ["Si", 0.4458, 0.9924, 0.704], ["O", 0.4439, 0.0342, 0.2027], ["O", 0.6996, 0.5902, 0.4712], ["O", 0.9806, 0.2264, 0.2583], ["O", 0.9082, 0.1962, 0.4945], ["O", 0.7418, 0.3994, 0.9149], ["O", 0.5191, 0.067, 0.4274]]}, "structure_after_r2scan": {"lattice_angstrom": [[11.499, -0.063, -0.227], [-0.063, 12.027, 0.25], [-0.227, 0.25, 11.612]], "sites_fractional": [["O", 0.0389, 0.7535, 0.4309], ["O", 0.9361, 0.9505, 0.004], ["O", 0.4318, 0.8195, 0.2141], ["O", 0.4838, 0.6489, 0.5002], ["Si", 0.5977, 0.9985, 0.4993], ["Si", 0.376, 0.9334, 0.1444], ["Lu", 0.1442, 0.8608, 0.301], ["Si", 0.8967, 0.895, 0.1232], ["O", 0.9717, 0.5885, 0.2711], ["O", 0.183, 0.6623, 0.3183], ["O", 0.5754, 0.6994, 0.702], ["Si", 0.7947, 0.4594, 0.7982], ["O", 0.4067, 0.6081, 0.1433], ["O", 0.3084, 0.1885, 0.4974], ["O", 0.9798, 0.3577, 0.6206], ["Si", 0.7705, 0.0303, 0.7003], ["Lu", 0.2321, 0.5471, 0.1833], ["O", 0.1374, 0.3519, 0.7999], ["O", 0.8756, 0.7049, 0.587], ["Lu", 0.4584, 0.4778, 0.0072], ["O", 0.587, 0.726, 0.0854], ["Lu", 0.8892, 0.0561, 0.3584], ["O", 0.49, 0.2739, 0.2769], ["Si", 0.0596, 0.6278, 0.3784], ["O", 0.1488, 0.6378, 0.8243], ["O", 0.698, 0.7552, 0.8927], ["Si", 0.0212, 0.2525, 0.545], ["O", 0.5213, 0.3472, 0.8457], ["O", 0.5447, 0.5902, 0.8993], ["O", 0.1058, 0.0471, 0.8281], ["O", 0.3228, 0.3853, 0.373], ["O", 0.7073, 0.0628, 0.5665], ["O", 0.7541, 0.9001, 0.7251], ["Lu", 0.9392, 0.3939, 0.2825], ["O", 0.3482, 0.4741, 0.8403], ["O", 0.6216, 0.8971, 0.4189], ["O", 0.1153, 0.1276, 0.0907], ["O", 0.3623, 0.3217, 0.6734], ["O", 0.7289, 0.159, 0.3307], ["Si", 0.4954, 0.7029, 0.1824], ["Si", 0.097, 0.7032, 0.9292], ["Si", 0.0055, 0.3438, 0.7617], ["O", 0.7574, 0.4102, 0.6776], ["Si", 0.0895, 0.1469, 0.2199], ["O", 0.8009, 0.7879, 0.0925], ["O", 0.2374, 0.919, 0.1481], ["O", 0.9376, 0.4513, 0.8134], ["O", 0.0395, 0.8225, 0.6561], ["Si", 0.6789, 0.8023, 0.0186], ["O", 0.6194, 0.4574, 0.0971], ["Si", 0.6332, 0.6538, 0.8233], ["Lu", 0.3437, 0.0835, 0.3631], ["Si", 0.197, 0.3248, 0.3489], ["O", 0.4601, 0.1291, 0.6685], ["O", 0.2104, 0.2085, 0.281], ["O", 0.5581, 0.6797, 0.3087], ["O", 0.852, 0.4572, 0.1173], ["Si", 0.9612, 0.8043, 0.535], ["Lu", 0.2141, 0.8031, 0.7308], ["O", 0.9124, 0.9162, 0.475], ["Si", 0.578, 0.587, 0.4166], ["Si", 0.5265, 0.9943, 0.955], ["O", 0.7105, 0.263, 0.0805], ["Lu", 0.6518, 0.2288, 0.8933], ["O", 0.1301, 0.4148, 0.2621], ["O", 0.5073, 0.2971, 0.5065], ["O", 0.7159, 0.1201, 0.7802], ["Si", 0.4048, 0.2299, 0.5875], ["O", 0.0784, 0.0307, 0.3018], ["O", 0.2822, 0.4409, 0.0579], ["O", 0.0879, 0.1684, 0.6354], ["Si", 0.4619, 0.3533, 0.3789], ["Lu", 0.8559, 0.5149, 0.5417], ["O", 0.6412, 0.9292, 0.0101], ["O", 0.5091, 0.9353, 0.5934], ["Lu", 0.8671, 0.7714, 0.7579], ["O", 0.4788, 0.5056, 0.6679], ["O", 0.837, 0.9723, 0.2096], ["O", 0.5274, 0.4719, 0.3694], ["Si", 0.734, 0.3971, 0.063], ["Lu", 0.4609, 0.8186, 0.4185], ["Si", 0.4613, 0.6376, 0.6422], ["Lu", 0.926, 0.646, 0.1045], ["Lu", 0.729, 0.2489, 0.4771], ["Lu", 0.1855, 0.4758, 0.9032], ["O", 0.3055, 0.911, 0.3924], ["O", 0.9556, 0.7113, 0.9213], ["O", 0.9551, 0.2233, 0.8041], ["O", 0.1035, 0.3066, 0.4482], ["Lu", 0.1132, 0.9836, 0.9936], ["O", 0.4127, 0.9342, 0.0111], ["O", 0.0016, 0.811, 0.1739], ["Si", 0.4285, 0.4087, 0.7562], ["O", 0.5147, 0.9758, 0.8197], ["O", 0.9099, 0.0455, 0.6943], ["O", 0.1121, 0.6196, 0.048], ["O", 0.5474, 0.1191, 0.997], ["Lu", 0.5968, 0.1579, 0.2006], ["O", 0.8188, 0.3919, 0.4143], ["O", 0.7594, 0.5926, 0.7958], ["O", 0.344, 0.7018, 0.6584], ["O", 0.0304, 0.5372, 0.4761], ["Si", 0.0184, 0.1155, 0.7466], ["O", 0.1636, 0.8211, 0.9186], ["O", 0.3144, 0.946, 0.7045], ["Si", 0.4415, 0.9955, 0.6978], ["O", 0.4348, 0.0392, 0.2055], ["O", 0.703, 0.5852, 0.4703], ["O", 0.9775, 0.2188, 0.2513], ["O", 0.9077, 0.1919, 0.4906], ["O", 0.7477, 0.3985, 0.9165], ["O", 0.5194, 0.088, 0.4263]]}, "notes_on_the_results": {"known_limit": "Against 12 measured cases on GaN and SiC, ten of this method's conduction edges were within about 0.8 eV, as often high as low. MgO's was about 3 eV too low, and that of an oxide of Al and Ti 1.5 eV too high. So a change in the barrier for electrons between insulators was no better than predicting none. "}, "run_times": ["r²SCAN and HSE06 on the channel's crystal in our DFT code (8 atoms): 8 s on 16 vCPUs (Intel Xeon).", "melt, quench and vibrations of the glass with PET-MAD, 6 runs (112 atoms): 2,171 to 2,714 s each on 4 vCPUs (AMD EPYC).", "r²SCAN relaxation of the glass in our DFT code, 6 runs (112 atoms): 118 to 541 s each on 16 vCPUs (AMD EPYC, Intel Xeon).", "levels of the glass in our DFT code, once with HSE06 and twice with dielectric-dependent PBE0, 6 runs (112 atoms): 405 to 1,145 s each on 16 vCPUs (AMD EPYC, Intel Xeon).", "melt and quench of the insulator on the channel with PET-MAD, 10 runs (278 atoms): 935 to 1,699 s each on 16 vCPUs (AMD EPYC, Intel Xeon).", "r²SCAN relaxation of the stack in our DFT code, 10 runs (374 atoms): 175 to 424 s each on 16 vCPUs (AMD EPYC, Intel Xeon)."]}